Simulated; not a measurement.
{"formula": "C15H14N3O2Pd", "space_group": "P-1", "property": "orbital make-up of the electronic states", "method": {"name": "r²SCAN+rVV10, with Löwdin's projections of the states", "program": "our DFT code", "known_error": "In our tests on 61 crystals, our DFT code and VASP agreed within 0.05 eV on a centre and 1 point on a share nine times in ten, but another choice of orbitals often changes a share by 10 to 60% of itself, and typically moves a centre by 0.1 eV, or by 0.3 for an early metal's d and 0.7 for a metal's p."}, "notes": ["Our DFT code projects the states on free atoms' orbitals, made orthogonal by Löwdin's method, and our own script averages over energy, so counts and shares are approximate.", "A shell's centre is the mean energy of the middle 80% of its filled states, over all its element's atoms, and its marks are the means around their 10% and 90% points. Its count includes its share of the bonds, so a formally empty shell has one too.", "What a shell has below the lowest energy that is counted, as in the 2s bands of N, O and F, is left out, so its count can be short.", "Energies are from the valence-band top, and states are counted down to −12 eV. A shell may have gaps between its marks, so its centre is a mean and needn't be a level. Weight in a distant band can pull a mark far out, and the centre too.", "The shares of the highest filled and the lowest empty state are means over any states that are degenerate with them. Those within 0.3 eV can differ, since a flatter band nearby can outweigh that state.", "The rest of the states lies in shells that aren't named, such as most elements' outer s, or in no orbital, as between the atoms. Most metals' empty p shells aren't projected on, so their neighbours' counts and shares take in part of that weight."], "caution": "The crystal's structure or ground state is in some doubt; see the notes after the results.", "structure": {"cell": {"a": 6.218, "b": 10.137, "c": 11.028, "alpha": 86.79, "beta": 80.43, "gamma": 77.74}, "sites": [["N", "2i", -0.0047, 0.389, 0.2833], ["N", "2i", 0.15, 0.509, 0.6718], ["N", "2i", 0.1434, 0.3314, 0.353], ["H", "2i", 0.0418, 0.1065, 0.5338], ["H", "2i", 0.0142, 0.4443, 0.9055], ["H", "2i", 0.0277, 0.1891, 0.1917], ["H", "2i", 0.1404, 0.7316, 0.4486], ["H", "2i", 0.1201, 0.7626, 0.0179], ["H", "2i", 0.2208, 0.8746, 0.3655], ["H", "2i", 0.1679, 0.6608, 0.2168], ["H", "2i", 0.2513, 0.0257, 0.6863], ["H", "2i", 0.255, 0.3437, 0.058], ["H", "2i", 0.2432, 0.9816, 0.0931], ["H", "2i", 0.2995, 0.6593, 0.9034], ["H", "2i", 0.3514, 0.8182, 0.9296], ["H", "2i", 0.3895, 0.1286, 0.847], ["H", "2i", 0.409, 0.5565, 0.367], ["Pd", "2i", 0.1667, 0.4165, 0.5112], ["C", "2i", 0.1309, 0.8402, 0.4506], ["C", "2i", 0.1937, 0.4204, 0.8797], ["C", "2i", 0.1886, 0.1441, 0.2163], ["C", "2i", 0.2673, 0.2085, 0.3054], ["C", "2i", 0.2875, 0.4482, 0.7594], ["C", "2i", 0.2939, 0.7306, 0.9753], ["C", "2i", 0.3107, 0.0269, 0.1612], ["C", "2i", 0.33, 0.3641, 0.9646], ["C", "2i", 0.3476, 0.6384, 0.1886], ["C", "2i", 0.4074, 0.9775, 0.7153], ["C", "2i", 0.4343, 0.8116, 0.5577], ["C", "2i", 0.4381, 0.6675, 0.0681], ["C", "2i", 0.4725, 0.1424, 0.3426], ["C", "2i", 0.4836, 0.0351, 0.8057], ["C", "2i", 0.5177, 0.419, 0.7257], ["O", "2i", 0.2235, 0.8725, 0.5539], ["O", "2i", 0.4685, 0.2707, 0.5216]], "relaxed_in": "r²SCAN+rVV10", "starting_structure": "a measured one from the Crystallography Open Database"}, "values": {"filled_shells": {"N 2p": {"electrons_per_atom": 3.1, "centre_eV": -5.65, "lower_mark_eV": -9.5, "upper_mark_eV": -1.2}, "H 1s": {"electrons_per_atom": 0.7, "centre_eV": -6.19, "lower_mark_eV": -9.9, "upper_mark_eV": -3.9}, "Pd 4d": {"electrons_per_atom": 8.9, "centre_eV": -1.8, "lower_mark_eV": -4.8, "upper_mark_eV": -0.5}, "C 2p": {"electrons_per_atom": 2.7, "centre_eV": -5.6, "lower_mark_eV": -9.6, "upper_mark_eV": -2.0}, "O 2p": {"electrons_per_atom": 4.3, "centre_eV": -5.7, "lower_mark_eV": -9.3, "upper_mark_eV": -2.7}}, "shares_within_0.3_eV_of_the_valence_band_top_percent": {"Pd 4d": 36, "N 2p": 33, "C 2p": 26, "O 2p": 2, "H 1s": 1, "the rest": 2}, "shares_within_0.3_eV_of_the_conduction_band_bottom_percent": {"C 2p": 35, "N 2p": 26, "Pd 4d": 22, "O 2p": 9, "H 1s": 1, "the rest": 8}, "shares_of_the_highest_filled_state_percent": {"Pd 4d": 34, "N 2p": 34, "C 2p": 28, "O 2p": 2, "H 1s": 1, "the rest": 2}, "shares_of_the_lowest_empty_state_percent": {"N 2p": 46, "C 2p": 36, "O 2p": 6, "Pd 4d": 5, "H 1s": 2, "the rest": 6}}, "ground_state": {"method": "r²SCAN+rVV10", "program": "our DFT code", "energy_above_hull_meV_per_atom": 258, "magnetic_order": "none"}, "notes_on_the_results": {"notes": ["The remaining notes are on the crystal's structure and ground state.", "Its volume ends 6% smaller and its cell's a ends 6% shorter than in the measured structure from which it began. The calculation leaves out thermal and zero-point expansion.", "In our tests on crystals of molecules, so narrow a gap in r²SCAN+rVV10 was typically 25 to 40% narrower than HSE06's."]}, "run_times": {"this_property": ["Our DFT code, r²SCAN+rVV10 single point with density of states (70 atoms, 45 k-points, 300-point k-mesh for the density of states): 2.3 min on 16 vCPUs (AMD EPYC)."]}}